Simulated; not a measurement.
{"formula": "Y2Cu2Se", "space_group": "R-3m", "property": "Bader charges", "method": {"name": "r²SCAN, with Bader's analysis of the density", "program": "our DFT code", "known_error": "In our tests on over 100 crystals, our DFT code's and VASP's mean charges of an element differed by 0.01 e in the median, and by about 0.3 e at most, in perchlorates, where our DFT code's match a calculation with all the electrons."}, "notes": ["A Bader charge is not an oxidation state: in a salt it's usually smaller, and in an alloy it also counts how the atoms share the space.", "Our own script averages the atoms' charges, and gives any maximum of the density on a bond between two like atoms of a non-metal or metalloid to those atoms.", "Electrons between the atoms, as in an electride, count as an atom's unless the density has a maximum there."], "structure": {"cell": {"a": 4.045, "c": 22.345}, "sites": [["Y", "6c", 0, 0, 0.4154], ["Cu", "6c", 0, 0, 0.1693], ["Se", "3a", 0, 0, 0]], "relaxed_in": "r²SCAN", "starting_structure": "a calculated one from the Alexandria database"}, "values": {"mean_charges_e": {"Y": 1.74, "Cu": -0.97, "Se": -1.55}, "mean_basin_volumes_Å3": {"Y": 16.3, "Cu": 20.0, "Se": 33.0}}, "ground_state": {"method": "r²SCAN", "program": "our DFT code", "energy_above_hull_meV_per_atom": 18, "magnetic_order": "none"}, "run_times": {"this_property": ["Our DFT code, r²SCAN single point with Bader charges (5 atoms, 864 k-points): 18 s on 4 vCPUs (AMD EPYC)."]}}